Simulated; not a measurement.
{"material": "amorphous GeS", "nominal_atomic_percent": {"Ge": 50.0, "S": 50.0}, "how_its_cells_were_made": "A learned potential (a NEP) cooled 6 melts of about 100 atoms (starting temperature 1200 K) at 0.7 K/ps, under 0.3 GPa, and another, PET-MAD, annealed them. VASP, in r²SCAN+rVV10 without spin, then relaxed each glass's atoms and volume at 0 K. The melts were cooled under a load, which was chosen to bring six trial glasses near their measured densities. So fast a quench leaves more disorder than a real glass has, and the composition may really crystallise or unmix.", "cell": "Number 3 of 6. One cell's values scatter about the glass's.", "atoms_in_the_cell": {"Ge": 50, "S": 50}, "structure": {"method": "A learned potential's quench, last relaxed in r²SCAN+rVV10 by our DFT code.", "cubic_cell_side_angstrom": 13.315, "positions_angstrom": {"Ge": [[3.63, 3.03, 12.05], [7.15, 5.33, 9.98], [10.4, 11.02, 10.33], [4.4, 9.28, 13.26], [2.62, 11.62, 8.88], [4.54, 7.05, 7.89], [0.67, 12.76, 4.08], [7.81, 3.98, 1.96], [5.61, 9.36, 7.5], [13.05, 2.18, 4.51], [3.04, 1.83, 9.85], [9.41, 11.67, 2.06], [8.23, 11.13, 9.17], [9.55, 8.58, 12.85], [9.19, 10.45, 5.87], [12.36, 7.73, 10.84], [6.2, 9.96, 5.11], [6.86, 12.84, 10.33], [0.62, 2.15, 9.32], [3.22, 8.51, 2.77], [4.71, 5.28, 12.57], [7.15, 2.35, 12.79], [10.15, 5.3, 11.99], [13.02, 0.19, 8.07], [2.19, 5.04, 1.17], [0.17, 4.27, 5.92], [4.61, 0.27, 5.94], [10.98, 2.91, 7.91], [10.13, 4.22, 5.04], [5.61, 7.98, 2.06], [5.55, 3.59, 5.63], [6.25, 0.29, 2.37], [5.81, 5.54, 1.47], [1.19, 7.5, 8.17], [0.19, 10.42, 5.14], [3.95, 2.36, 2.78], [3.69, 10.21, 4.46], [2.07, 12.05, 1.21], [8.44, 7.44, 4.98], [0.9, 9.83, 9.11], [10.22, 12.24, 12.66], [11.04, 7.52, 2.22], [5.58, 1.53, 9.25], [8.71, 0.71, 4.57], [4.91, 11.76, 11.49], [1.28, 7.28, 3.72], [11.15, 2.03, 11.21], [7.37, 9.99, 1.95], [1.53, 6.33, 5.97], [12.2, 11.15, 8.56]], "S": [[3.05, 12.23, 3.52], [1.83, 13.05, 7.3], [7.75, 9.79, 12.92], [10.07, 12.0, 4.32], [2.21, 9.71, 6.11], [11.75, 9.97, 6.65], [1.3, 3.69, 7.82], [11.02, 2.81, 3.57], [4.79, 11.42, 8.25], [6.16, 7.63, 4.5], [10.22, 8.66, 10.64], [12.75, 3.45, 10.7], [12.54, 6.68, 8.92], [1.85, 3.07, 0.23], [9.99, 1.37, 9.45], [12.19, 6.17, 12.41], [4.97, 1.48, 13.0], [6.49, 12.83, 4.57], [8.72, 12.21, 7.27], [11.33, 9.24, 0.63], [9.03, 3.31, 6.71], [7.45, 9.05, 8.78], [6.81, 3.16, 10.47], [11.62, 5.67, 5.83], [8.63, 0.59, 2.12], [5.9, 6.67, 11.25], [8.52, 5.31, 3.91], [2.94, 6.75, 9.43], [5.06, 11.47, 0.41], [6.41, 5.65, 7.91], [6.27, 1.7, 7.07], [0.45, 5.57, 2.42], [0.57, 9.25, 11.3], [2.79, 6.49, 12.94], [12.9, 8.74, 3.55], [9.43, 5.5, 9.88], [8.08, 0.18, 12.19], [4.14, 9.71, 11.02], [2.83, 12.93, 10.84], [6.35, 2.63, 3.29], [3.91, 4.86, 2.69], [8.87, 6.49, 0.08], [2.25, 9.55, 1.0], [9.12, 8.69, 3.06], [10.11, 3.27, 12.83], [11.85, 1.03, 6.32], [3.56, 2.38, 5.13], [12.0, 0.38, 12.38], [3.75, 6.12, 5.98], [13.21, 12.21, 2.02]]}}, "density": {"method": "The volume that VASP's r²SCAN+rVV10 gave after the learned potential's quench.", "known_error": "It was about 4% under the measured density in 32 chalcogenide glasses and films.", "g_per_cm3": 3.68}, "thermal_conductivity": {"method": "Calculated by the harmonic theory of Allen and Feldman, in r²SCAN+rVV10 without spin, by our plane-wave PAW DFT code. That relaxed the cell's atoms again at its volume, to 0.003 eV/Å, and found its force constants by perturbation theory, at 300 eV and Γ. They were interpolated to 4×4×4 wavevectors. The long-ranged forces of the Born charges are left out in this cell, where the filled and empty levels at that k-point, which may be a defect's, lie within 0.5 eV, and the levels there are smeared by 0.05 eV. A mode's diffusivity sums its couplings to the others by the heat flux, and we gave that sum's delta function a Gaussian's standard deviation of 0.55 meV, which is four spacings of the lower half of the modes. The modes have Bose–Einstein statistics, and the structure is frozen at every temperature. Anharmonicity, the long free paths of sound waves, any electrons' heat and a film's interfaces are left out.", "known_error": "It usually reads low, and it failed its check on changes. For about 35 chalcogenide glasses and films at room temperature, it gave a median of about 0.75 of the measured value, and 0.6 to 1.15 for eight in ten. Most bulk selenides read about 0.7, as did Ge₂Sb₂Te₅, the best-measured film, while one laboratory's films and two Te-rich glasses mostly read high. It followed the changes among bulk Ge–Ga–Se glasses, but among like tellurides it did worse than assuming none. Other temperatures are unchecked, and many such glasses soften or crystallise below 600 K.", "at_300_k_w_per_m_k": 0.257, "along_x_y_and_z_at_300_k_w_per_m_k": [0.256, 0.268, 0.247], "by_temperature_w_per_m_k": {"100 K": 0.21, "150 K": 0.235, "200 K": 0.247, "250 K": 0.253, "300 K": 0.257, "400 K": 0.261, "500 K": 0.263, "600 K": 0.264}}, "run_times": ["r²SCAN+rVV10 relaxation, perturbation theory and Allen–Feldman sums in our DFT code (100 atoms): 527 s on 16 vCPUs (AMD EPYC)."]}